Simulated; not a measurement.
{"conductor": "AuAl2 (fluorite)", "space_group": "Fm-3m (225)", "shape": "a free-standing (111) film with both faces ending in Al that, as cut, lies 0.87 Å above the next layer, of Au", "atoms_in_the_bare_cut's_repeat": "Al6Au3", "nominal_thickness_nm_at_r²SCAN's_lattice": 1.04, "series": ["The (111) films of AuAl2 (fluorite) with both faces ending in Al that, as cut, lies 0.87 Å above the next layer, of Au", "Conductors' bare films of about 1.15 nm in thickness"], "about": "The ballistic conductance counts the channels that are open along the current, with the atoms at rest. It's the most that this perfect periodic structure could pass, with ideal contacts, and isn't a resistivity: a real line conducts far less once it's longer than a mean free path, and roughness can scatter its surface's states most.", "method": "Plane-wave PAW DFT in VASP, in r²SCAN, PBEsol, RPBE and PBEsol+SOC, at 450 eV, with the datasets Al and Au, about 15 Å of vacuum and no dipole correction. The structure is r²SCAN's, and in PBEsol and RPBE it's scaled evenly to that method's own bulk volume, without being relaxed again. PBEsol+SOC adds spin–orbit coupling to PBEsol's converged potential, without further self-consistency. The self-consistent run, which gives the work function, has a Gaussian smearing of 0.06 eV, and k-points that span 60 Å or more. In its fixed potential we took the bands and their slopes at 628 k-points in r²SCAN, on a mesh that is 3 times as fine near the Fermi level. Our own script then continued each level linearly across its cell of that mesh, found the chemical potential at 300 K, and averaged the number of open channels over the electrons' energies. The bulk's values are calculated likewise, along the same direction. The nominal thickness is that of a layer that holds the conductor's atoms at the bulk's mean volume for an atom. The excess energy is at 0 K, over as much of the bulk crystal as its atoms make. 1 fΩ m² is 10⁻¹⁵ Ω m², and one quantum is 77.5 µS.", "structure_found_by": "It's a flat cut through the crystal. It keeps r²SCAN's bulk lattice along its plane, in the shortest repeat. PBEsol relaxed all its atoms, both as cut and from a shaken start with no symmetry. The shaken one ended no lower, to within 5 meV, so r²SCAN then relaxed the other. Longer repeats and other packings weren't searched, so it needn't be the lowest form, and a real film might reconstruct or break up. r²SCAN's relaxation has 0.1 eV of smearing, and k-points that span 40 Å or more. With those it also tried a start with parallel moments and one with mixed signs. No moment of 0.1 μB stayed that lowers the cell by 3 meV, so the final runs start with no spin.", "tests": "Our sums gave free electrons' exact conductance within 1% in one, two and three dimensions, but they can miscount at a node or a small gap, usually upwards, unless the mesh there is very fine. Several metals' bulk conductances are within about 1% of those that a second code, our DFT code, gave by another method, and CoSi's and CuAl2's within 3%. A finer mesh moved most tested bulks' by at most about 1%. In seven films, of Cu, Ru, Mo, NiAl, MoP, CoSi and NbAs, a cutoff of 600 eV, 5 Å more vacuum, denser k-points or a finer mesh for the bands moved r²SCAN's conductance by at most 1.1%, its excess energy by 0.4% and its work function by 0.03 eV (0.7%). ", "lab_check": "The conductance hasn't been checked against measurements. The work functions missed our check, on 24 clean faces of ten elements, in films of 1.5 nm or more, against Derry, Kern and Worth's recommended values (as arXiv:1902.07811 quotes them). On average r²SCAN's were 0.28 eV (5.9%) off, PBEsol's 0.20 eV (4.2%) and RPBE's 0.41 eV (8.7%), mostly too low, where our mark was 5%. Their changes between faces were 38 to 43% off, against a mark of 35%, though about 89% had the right sign.", "results": {"r²SCAN": {"ballistic_conductance_along": {"[10-1]": {"in_quanta_of_2e2_over_h_per_nm_of_width": 9.24, "per_area_of_the_cross_section_per_fOhm_m2": 0.688, "the_bulk's_per_fOhm_m2": 0.712, "over_the_bulk's": 0.966, "quanta_with_the_chemical_potential_shifted_by_eV": {"-0.2": 9.46, "-0.1": 8.8, "+0.1": 9.11, "+0.2": 7.35}, "conductivity_over_the_bulk's_if_all_states_had_one_lifetime": 0.653}, "[1-21]": {"in_quanta_of_2e2_over_h_per_nm_of_width": 9.38, "per_area_of_the_cross_section_per_fOhm_m2": 0.699, "the_bulk's_per_fOhm_m2": 0.74, "over_the_bulk's": 0.945, "quanta_with_the_chemical_potential_shifted_by_eV": {"-0.2": 9.8, "-0.1": 9.06, "+0.1": 9.1, "+0.2": 7.41}, "conductivity_over_the_bulk's_if_all_states_had_one_lifetime": 0.653}}, "density_of_states_at_the_chemical_potential_per_eV_and_atom_of_the_conductor": 0.503, "the_bulk's_density_of_states": 0.292, "work_function_eV": 4.21, "excess_energy_eV_per_atom": 0.266, "excess_energy_per_nominal_surface_J_m2": 1.23}, "PBEsol": {"lengths_scaled_by": 0.9993, "ballistic_conductance_along": {"[10-1]": {"in_quanta_of_2e2_over_h_per_nm_of_width": 9.51, "per_area_of_the_cross_section_per_fOhm_m2": 0.709, "the_bulk's_per_fOhm_m2": 0.717, "over_the_bulk's": 0.988, "quanta_with_the_chemical_potential_shifted_by_eV": {"-0.2": 9.81, "-0.1": 8.97, "+0.1": 9.21, "+0.2": 7.74}, "conductivity_over_the_bulk's_if_all_states_had_one_lifetime": 0.654}, "[1-21]": {"in_quanta_of_2e2_over_h_per_nm_of_width": 9.57, "per_area_of_the_cross_section_per_fOhm_m2": 0.714, "the_bulk's_per_fOhm_m2": 0.746, "over_the_bulk's": 0.956, "quanta_with_the_chemical_potential_shifted_by_eV": {"-0.2": 10.1, "-0.1": 9.24, "+0.1": 9.19, "+0.2": 7.81}, "conductivity_over_the_bulk's_if_all_states_had_one_lifetime": 0.654}}, "density_of_states_at_the_chemical_potential_per_eV_and_atom_of_the_conductor": 0.525, "the_bulk's_density_of_states": 0.302, "work_function_eV": 4.19, "excess_energy_eV_per_atom": 0.267, "excess_energy_per_nominal_surface_J_m2": 1.23}, "RPBE": {"lengths_scaled_by": 1.015, "ballistic_conductance_along": {"[10-1]": {"in_quanta_of_2e2_over_h_per_nm_of_width": 9.28, "per_area_of_the_cross_section_per_fOhm_m2": 0.682, "the_bulk's_per_fOhm_m2": 0.698, "over_the_bulk's": 0.976, "quanta_with_the_chemical_potential_shifted_by_eV": {"-0.2": 9.72, "-0.1": 8.93, "+0.1": 9.33, "+0.2": 7.84}, "conductivity_over_the_bulk's_if_all_states_had_one_lifetime": 0.638}, "[1-21]": {"in_quanta_of_2e2_over_h_per_nm_of_width": 9.38, "per_area_of_the_cross_section_per_fOhm_m2": 0.689, "the_bulk's_per_fOhm_m2": 0.728, "over_the_bulk's": 0.947, "quanta_with_the_chemical_potential_shifted_by_eV": {"-0.2": 9.99, "-0.1": 9.21, "+0.1": 9.34, "+0.2": 7.85}, "conductivity_over_the_bulk's_if_all_states_had_one_lifetime": 0.638}}, "density_of_states_at_the_chemical_potential_per_eV_and_atom_of_the_conductor": 0.514, "the_bulk's_density_of_states": 0.309, "work_function_eV": 4.05, "excess_energy_eV_per_atom": 0.213, "excess_energy_per_nominal_surface_J_m2": 0.96}, "PBEsol+SOC": {"lengths_scaled_by": 0.9993, "ballistic_conductance_along": {"[10-1]": {"in_quanta_of_2e2_over_h_per_nm_of_width": 8.67, "per_area_of_the_cross_section_per_fOhm_m2": 0.646, "the_bulk's_per_fOhm_m2": 0.666, "over_the_bulk's": 0.971, "quanta_with_the_chemical_potential_shifted_by_eV": {"-0.2": 7.31, "-0.1": 7.23, "+0.1": 8.65, "+0.2": 6.96}, "conductivity_over_the_bulk's_if_all_states_had_one_lifetime": 0.584}, "[1-21]": {"in_quanta_of_2e2_over_h_per_nm_of_width": 8.7, "per_area_of_the_cross_section_per_fOhm_m2": 0.649, "the_bulk's_per_fOhm_m2": 0.691, "over_the_bulk's": 0.939, "quanta_with_the_chemical_potential_shifted_by_eV": {"-0.2": 7.39, "-0.1": 7.33, "+0.1": 8.61, "+0.2": 6.95}, "conductivity_over_the_bulk's_if_all_states_had_one_lifetime": 0.584}}, "density_of_states_at_the_chemical_potential_per_eV_and_atom_of_the_conductor": 0.558, "the_bulk's_density_of_states": 0.302}}, "agreement_on_the_conductance_per_area": {"[10-1]": {"range_across_methods_as_percent_of_their_mean": 9, "it_is": "within 3% of the bulk's in at least one method"}, "[1-21]": {"range_across_methods_as_percent_of_their_mean": 9, "it_is": "below the bulk's in every method"}}, "inside_the_film": {"about": "In r²SCAN. The shares of the conductance along [10-1] weigh each state by its projections on the atoms' spheres, which favour d orbitals.", "layers": 9, "spacings_of_the_top_layers_in_the_bulk_and_here_A": [[0.867, 0.661], [0.867, 0.799], [1.733, 1.794]], "percent_of_the_conductance_by_layer_from_the_top": [["Al", 8.3], ["Au", 19.7], ["Al", 5.4], ["Al", 6.3], ["Au", 20.8], ["Al", 6.3], ["Al", 5.4], ["Au", 19.7], ["Al", 8.3]]}, "structure_in_r²SCAN": {"repeat_A": [[4.2457, 0.0, 0.0], [2.1228, 3.6769, 0.0]], "currents'_directions": {"[10-1]": [1.0, 0.0, 0.0], "[1-21]": [0.0, -1.0, 0.0]}, "atoms_A": [["Al", 2.123, 1.226, 7.761], ["Au", 0.0, 0.0, 8.422], ["Al", 4.246, 2.451, 9.222], ["Al", 0.0, 0.0, 11.015], ["Au", 4.246, 2.451, 11.85], ["Al", 2.123, 1.226, 12.685], ["Al", 4.246, 2.451, 14.478], ["Au", 2.123, 1.226, 15.278], ["Al", 0.0, 0.0, 15.939]]}, "run_times": ["r²SCAN relaxation of a bulk crystal, in VASP, 2 runs (3 atoms): 28 to 55 s each on 16 vCPUs (AMD EPYC, Intel Xeon).", "r²SCAN bands of a bulk crystal, in VASP (3 atoms): 250 s on 32 vCPUs (AMD EPYC).", "PBEsol relaxation of a bulk crystal, in VASP, 2 runs (3 atoms): 12 to 22 s each on 16 vCPUs (AMD EPYC, Intel Xeon).", "PBEsol bands of a bulk crystal, in VASP (3 atoms): 193 s on 32 vCPUs (AMD EPYC).", "RPBE relaxation of a bulk crystal, in VASP, 2 runs (3 atoms): 10 to 20 s each on 16 vCPUs (Intel Xeon).", "RPBE bands of a bulk crystal, in VASP (3 atoms): 157 s on 32 vCPUs (AMD EPYC).", "PBEsol bands with spin–orbit coupling of a bulk crystal, in VASP (3 atoms): 761 s on 32 vCPUs (Intel Xeon).", "PBEsol relaxation of a film, in VASP, 2 runs (9 atoms): 61 to 173 s each on 16 vCPUs (AMD EPYC).", "r²SCAN relaxation of a film, in VASP (9 atoms): 184 s on 16 vCPUs (Intel Xeon).", "r²SCAN single point of a film, in VASP, 2 runs (9 atoms): 308 to 320 s each on 16 vCPUs (AMD EPYC).", "r²SCAN bands of a film, in VASP (9 atoms): 1,826 s on 16 vCPUs (Intel Xeon).", "r²SCAN single point of a bulk crystal, in VASP (3 atoms): 123 s on 16 vCPUs (AMD EPYC).", "PBEsol bands of a film, in VASP (9 atoms): 737 s on 16 vCPUs (AMD EPYC).", "PBEsol single point of a bulk crystal, in VASP (3 atoms): 47 s on 16 vCPUs (Intel Xeon).", "RPBE bands of a film, in VASP (9 atoms): 1,204 s on 16 vCPUs (Intel Xeon).", "RPBE single point of a bulk crystal, in VASP (3 atoms): 59 s on 16 vCPUs (AMD EPYC).", "PBEsol bands with spin–orbit coupling of a film, in VASP (9 atoms): 2,679 s on 16 vCPUs (Intel Xeon)."]}